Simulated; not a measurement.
{"formula": "Na2CaZrSi2O7F2", "space_group": "P2_1/c", "property": "point defect", "of": {"defect": "La on Ca's site"}, "method": {"name": "r²SCAN supercell at one k-point, searched from several starting structures in PBEsol, corrected for its size, and set against HSE06's band edges", "program": "VASP 6.6.1, with our DFT code for the band edges and the permittivity, and pydefect 0.10.1 for the correction"}, "notes": ["Charges from +1 to −1 were calculated, in a supercell of 120 atoms whose images lie 12.4 Å apart. There, at one mean-value k-point, away from Γ, VASP relaxed ten defect structures with PBEsol, and then, with r²SCAN, the best at each charge that the defect held. A relaxation stops, often at its first step in the second functional, once it is predicted to gain under 4 meV more in the first or 8 meV in the second, and that gain is counted. One that runs out of steps may have up to 50 meV left. The size correction (after Kumagai and Oba) uses a static permittivity of 7.4 to 13.1 by axis.", "The remaining notes are on the crystal's structure and ground state.", "The gap in r²SCAN is typically 20 to 30% too narrow, by our tests."], "caution": "Some of these results are doubtful; see the notes after them.", "structure": {"cell": {"a": 7.276, "b": 10.495, "c": 10.018, "beta": 89.93}, "sites": [["Na", "4e", 0.1139, 0.0743, 0.1182], ["Na", "4e", 0.3721, 0.5648, 0.3781], ["Ca", "4e", 0.1278, 0.7017, 0.1076], ["Zr", "4e", 0.3735, 0.197, 0.3892], ["Si", "4e", 0.097, 0.1193, 0.6697], ["Si", "4e", 0.3457, 0.6203, 0.8345], ["O", "4e", 0.1253, 0.6507, 0.8382], ["O", "4e", 0.1343, 0.5194, 0.226], ["O", "4e", 0.1625, 0.143, 0.5156], ["O", "4e", 0.1666, 0.2363, 0.7648], ["O", "4e", 0.381, 0.0245, 0.2861], ["O", "4e", 0.4126, 0.6464, 0.9859], ["O", "4e", 0.4221, 0.7285, 0.7333], ["F", "4e", 0.1331, 0.611, 0.5168], ["F", "4e", 0.3742, 0.1267, 0.9879]], "relaxed_in": "r²SCAN", "starting_structure": "a measured one from the Crystallography Open Database"}, "values": {"host_band_gap_eV": 6.73, "stable_charges": [1, 0], "further_charges_may_be_stable": true, "transition_levels": [{"charges": "+1/0", "above_valence_band_eV": 5.21, "below_conduction_band_eV": 1.53, "kind": "electron localised at the defect"}], "formation_energy_with_fermi_level_at_valence_band_top_eV": {"+1": -4.3, "0": 0.91}, "formation_energy_with_fermi_level_in_mid_gap_eV": -0.93, "growth_for_these_energies": {"favours_the_defect": "most", "chemical_potentials_from_elements_at_0_K_eV": {"La": -3.17, "Ca": -2.74}, "in_equilibrium_with": ["elemental Si", "solid NaF from the Materials Project", "solid La₂Si₂O₇ from the Materials Project", "solid ZrSiO₄ from the Materials Project", "solid CaLa₄Si₃O₁₃ from the Materials Project"]}, "unpaired_electrons": {"+1": 0, "0": 1}, "capture_of_a_carrier": {"charge_before": 0, "captures": "hole", "zero_phonon_line_eV": 5.21, "relaxation_energy_eV": 1.3, "mean_phonon_energy_meV": 85, "huang_rhys_factor": 15.3, "classical_barrier_to_nonradiative_capture_eV": 2.95, "emission_peak_if_radiative_eV": 3.91, "emission_width_at_300_K_eV": 0.81}}, "ground_state": {"method": "r²SCAN", "program": "our DFT code", "energy_above_hull_meV_per_atom": 0, "magnetic_order": "none"}, "notes_on_the_results": {"notes": ["Aligned by the mean electrostatic potential, HSE06's valence-band top lies 0.81 eV below r²SCAN's, and its conduction-band bottom 0.40 eV above r²SCAN's, whose gap is 5.53 eV with the supercell's settings. Unless it is said below, a deep level stays put while those edges move, so its depth changes by that edge's shift.", "At the level (+1/0) the electron is localised on a single Zr (one with 1 F and 5 O neighbours). Its energy is taken from the orbital that it fills, in the distorted cell with that orbital empty, since r²SCAN would spread it out, and moves with the conduction-band bottom from r²SCAN to HSE06. It isn't known whether the defect can turn negative, since no starting structure put a second electron into the first one's distortion.", "At a charge of +1, it has 1 F at 2.28 Å and 7 O at 2.31 to 2.64 Å, where Ca had 1 F at 2.17 Å and 7 O at 2.25 to 2.78 Å. At a charge of 0 the defect has the localised electron. 84% of its orbital is on one Zr. The Zr's 5 bonds to O, of 2.05 to 2.10 Å, lengthen by between 0.05 and 0.12 Å, and its bond to F, of 2.10 Å, lengthens by 0.02 Å.", "At a charge of 0 the defect can capture a hole from the valence-band top, which frees 5.21 eV. The atoms then move, by 2.5 amu^½ Å in mass-weighted distance, and give 1.30 eV to phonons, so the emission peaks at 3.91 eV. Of that relaxation, 0.45 eV is the correction for the cell's size, mostly for the ions' polarisation beyond it. The motion and its forces are only those within the cell. By the forces that set off that motion, the phonons' mean energy is 85 meV, and so the Huang–Rhys factor is 15. That makes the band 0.78 eV wide at half its height in the cold, and 0.81 eV at 300 K. The two states' parabolas cross 3.0 eV up, which is the classical barrier to capture without light. Any error in HSE06's gap passes into these energies. Stiff modes rule the phonons' mean energy, so the Huang–Rhys factor is a lower bound. The hole is taken from its band's edge, though by this method it first traps itself in this crystal, by 1.36 eV, which would lower the zero-phonon line by as much. In our tests in GaN, this method's emission peaks were 0.15 to 0.9 eV too low.", "Where La has a partly filled d or f shell, its levels are less sure, since r²SCAN misplaces such a shell. At a charge of −1 the extra electrons spread widely from each of the search's usual starting structures that settled in PBEsol, whose conduction band lies too low. So four distorted starting structures were relaxed again at a k-point where that band lies 0.08 eV higher. None gave a settled structure with those electrons localised in the gap. A DX centre isn't ruled out.", "By this method an electron also traps itself in the perfect crystal, by 1.04 eV, so no more than the rest of its depth binds it to the defect.", "F₂ and O₂ are taken as no richer than at 1000 K and 1 bar, and all else is at 0 K. With the Fermi level less than 4.30 eV above the valence-band top its energy is below zero, so it would form until it had pushed the Fermi level back.", "Only the nearest neighbours are listed, so longer bonds may be left out. HSE06 often makes so wide a gap too narrow, by a few tenths of an eV or, in the widest, by over 2 eV, so levels may lie further from one edge or both than is given, and one just inside the true gap may be missed. The edges' error also passes into the formation energies of charged states, and of those with a shallow or localised carrier."], "on_the_method": {"known_error": "Twenty donors' levels were 0.15 eV from measured ones on average, but the seven deeper than 0.1 eV were 0.4 off and the worst 1.4; formation energies were 0.5 eV off for Schottky and Frenkel pairs, nearly all in halides, and a like calculation of neutral oxygen vacancies was 0.8 eV off."}}, "run_times": {"this_property": ["Our DFT code, r²SCAN single point (60 atoms, 16 k-points): 8 s on 16 vCPUs (AMD EPYC).", "Our DFT code, HSE06 single point with band energies (60 atoms, 12 k-points, bands at 3 k-points): 5.2 min on 32 vCPUs (Intel Xeon).", "Our DFT code, r²SCAN single point with band energies (60 atoms, 36 k-points, bands at 4 k-points): 39 s on 16 vCPUs (Intel Xeon).", "Our DFT code, r²SCAN DFPT Γ-point phonons, permittivity and Born charges with their ground state (60 atoms, 16 k-points, further k-points of its own for the field's response): 7.2 min on 16 vCPUs (Intel Xeon).", "pydefect, finite-size charge corrections, 16 runs: 2 to 3 s each on 4 vCPUs, summing to 33 s.", "Its runs, timed or not, include those on the perfect crystal, and any on an element, but not those behind its hull of competing phases."]}}